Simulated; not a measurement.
{"formula": "Cu2Ge", "space_group": "Pnma", "property": "optical response and colour of a metal", "method": {"name": "r²SCAN", "program": "dft", "known_error": "In our tests on 21 metals, its reflectance near 633 nm missed the measured one by 4 percentage points in the median, but by 19 to 28 in copper, TiN and AuAl₂, and in an earlier test by 38 in VN."}, "notes": ["The spectrum is that of independent particles, without local fields or spin–orbit coupling. The free electrons' damping isn't calculated, but taken as 0.1 eV. The transitions between bands are smeared by 0.1 eV, and their lifetimes, which would smooth peaks and dips, are left out.", "A reflectance is a flat surface's at normal incidence, and the colour is that of its mirror reflection in daylight. They and ε are means over polarisations. The film is free-standing and has that mean ε, and the sunlight is AM1.5G. The sphere is far smaller than the wavelength, and a value for a range is a mean over photon energy.", "r²SCAN puts the filled d bands of Cu too high, so any transitions from them begin too low, in a true metal by some tenths of an eV.", "The lowest plasmon is taken as the first energy at which ε₁ rises through zero with an ε₂ under 2, or under 5 if that zero is sharp. The strongest peak of energy loss can lie far higher. Over 8 eV ε₁ often grazes zero, so the plasmon can be many eV wide, and another zero could have counted. Its energy hasn't been tested against measurement."], "caution": "The crystal's structure or ground state is in some doubt; see the notes after the results.", "structure": {"cell": {"a": 5.782, "b": 3.649, "c": 7.519}, "sites": [["Cu", "4c", 0.1141, 0.25, 0.2386], ["Cu", "4c", 0.1149, 0.25, 0.5844], ["Ge", "4c", 0.166, 0.25, 0.9103]], "relaxed_in": "r²SCAN", "starting_structure": "a calculated one from the Alexandria database"}, "values": {"unscreened_plasma_energy_of_free_electrons_eV": 6.82, "least_unscreened_plasma_energy_over_polarisations_eV": 6.0, "polarisation_of_plasmon_and_onset": "along b", "lowest_plasmon_eV": 16.45, "interband_onset_eV": null, "reflectance_percent": {"450 nm": 62, "550 nm": 71, "633 nm": 77, "650 nm": 78}, "permittivity_at_633_nm": {"ε1": -20, "ε2": 14}, "interband_ε2": {"0.5 eV": 94, "0.75 eV": 76, "1 eV": 58, "1.25 eV": 36, "1.5 eV": 27, "2 eV": 13, "3 eV": 11, "5 eV": 8.4}, "plasmonic_quality_−ε1/ε2_at_633_nm": 1.4, "colour_CIELAB": {"L*": 87, "a*": 2, "b*": 7, "C*": 7}, "sunlight_absorbed_by_an_opaque_piece_percent": 24, "daylight_through_a_10_nm_film_percent": 27, "width_of_hyperbolic_range_eV": 0.0, "absorption_of_a_small_sphere_in_water_um2_per_um3": {"400 to 700 nm": 16, "700 to 1350 nm": 2.3}, "mean_interband_ε2_from_800_to_2500_nm": 55}, "ground_state": {"method": "r²SCAN", "program": "dft", "energy_above_hull_meV_per_atom": 117, "magnetic_order": "none"}, "notes_on_the_results": {"notes": ["The free electrons' plasma energy is 6.82 eV (7.0 along a, 7.4 along b and 6.0 along c). The plasmon is given for light polarised along b, where the crystal conducts best. With the transitions between bands, the lowest plasmon lies at 16.45 eV, where that polarisation's ε₁ rises through zero and ε₂, with the free electrons' part, is 0.67.", "For light polarised along b, the ε₂ of the transitions between bands is already over 1 at 0.3 eV, the lowest energy that is looked at, so no onset is given. A clear window, in which it stays under 1 just above the plasmon, is looked for only where the plasmon lies under 5 eV.", "At 633 nm, by axis, ε is −26 + 12i along a, −21 + 16i along b and −11 + 16i along c. Depending on the polarisation, it reflects 86% along a, 79% along b and 67% along c, a contrast of 19 points.", "The absorption of a small sphere of it in water has no strong, clear peak between 0.5 and 5 eV, but rises to 64 μm² per μm³ by 5 eV. The sphere's plasmon needs ε₁ near −3.5 and a small ε₂.", "The remaining notes are on the crystal's structure and ground state.", "Another structure of this formula, one from Alexandria in space group P4/nmm, lies 36 meV per atom below the crystal."]}, "run_times": {"this_property": ["r²SCAN single point with independent-particle optics (12 atoms, 360 k-points, 90-point k-mesh for the optics, 156 bands, k·p interpolation between the k-points): 1.9 min on 4 vCPUs (AMD EPYC)."]}}